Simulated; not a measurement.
{"formula": "AgInTeSe", "space_group": "I2_12_12_1", "property": "Seebeck coefficient against doping and temperature", "of": {"carriers": "holes"}, "method": {"name": "Boltzmann equation at a constant relaxation time, on r²SCAN's bands with spin–orbit coupling and without rVV10", "program": "The DFT code and BoltzTraP2 26.3.1", "known_error": "In our tests on 18 doped crystals with gaps under 1 eV in r²SCAN, it missed 76 measured coefficients by 24 μV/K in the median, and nine in ten by under 100."}, "notes": ["BoltzTraP2 interpolated the bands from 183 k-points that symmetry leaves distinct, and misses further points near the edges by about 2 meV.", "The undoped values hang on the gap, and the coefficient above all on the assumption that electrons and holes have the same relaxation time. At 300 K they hold only for a perfect crystal, since a real one's defects can outnumber so few carriers.", "Each mass is that of one parabolic band with as many holes and the same conductivity or Seebeck coefficient. Those are of the holes alone, and count the undoped crystal's own among them.", "The values without an axis are for grains of all orientations side by side.", "While one sign of carrier conducts, the coefficient depends on how the relaxation time changes with energy, and not on its length. The second set of values has scattering in proportion to the density of states, which in doped crystals missed measurements by more, nearly always falling short, and sometimes had the wrong sign.", "Doping only moves the Fermi level in the static crystal's bands, which is crude at 10²¹ per cm³. Phonon drag and polarons are left out, and whether the crystal can be so doped or so heated isn't calculated.", "The remaining notes are on the crystal's structure and ground state.", "r²SCAN+rVV10 puts Cu's and Ag's filled d levels too high, so such a compound's gap is typically 0.6 to 1.1 eV too narrow, and can close.", "With spin–orbit coupling a gap in r²SCAN+rVV10 is usually too narrow, so it needn't be nearer the real one than the gap without."], "caution": "Some of these results are doubtful; see the notes after them.", "values": {"net_doping_per_cm3": [1e+18, 1e+19, 1e+20, 1e+21], "seebeck_coefficient_microvolt_per_K": {"300 K": [466, 280, 125, 42], "600 K": [257, 385, 207, 84], "900 K": [-136, 283, 267, 119]}, "seebeck_coefficient_with_scattering_by_density_of_states_microvolt_per_K": {"300 K": [337, 167, 70, -5], "600 K": [-373, 130, 125, 7], "900 K": [-208, -275, 87, 29]}, "seebeck_coefficient_by_axis_microvolt_per_K": {"a": {"300 K": [469, 283, 125, 40], "600 K": [254, 384, 205, 83], "900 K": [-138, 280, 266, 120]}, "b": {"300 K": [480, 288, 125, 45], "600 K": [273, 390, 210, 90], "900 K": [-127, 297, 272, 124]}, "c": {"300 K": [452, 269, 124, 40], "600 K": [245, 382, 206, 80], "900 K": [-142, 274, 264, 114]}}, "conductivity_over_relaxation_time_1e18_per_ohm_m_s": {"300 K": [0.043, 0.41, 3.8, 27], "600 K": [0.055, 0.37, 3.5, 26], "900 K": [0.4, 0.4, 3.0, 23]}, "conductivity_over_relaxation_time_by_axis_1e18_per_ohm_m_s": {"a": {"300 K": [0.043, 0.42, 4.0, 27], "600 K": [0.057, 0.38, 3.6, 26], "900 K": [0.41, 0.41, 3.1, 23]}, "b": {"300 K": [0.038, 0.38, 3.7, 28], "600 K": [0.052, 0.35, 3.3, 26], "900 K": [0.36, 0.38, 2.9, 23]}, "c": {"300 K": [0.046, 0.44, 3.8, 28], "600 K": [0.057, 0.37, 3.5, 26], "900 K": [0.42, 0.41, 3.0, 23]}}, "undoped_seebeck_coefficient_microvolt_per_K": {"300 K": -512, "600 K": -256, "900 K": -174}, "undoped_seebeck_coefficient_with_scattering_by_density_of_states_microvolt_per_K": {"300 K": -609, "600 K": -292, "900 K": -188}, "undoped_seebeck_coefficient_by_axis_microvolt_per_K": {"a": {"300 K": -515, "600 K": -256, "900 K": -175}, "b": {"300 K": -510, "600 K": -250, "900 K": -169}, "c": {"300 K": -510, "600 K": -259, "900 K": -178}}, "undoped_conductivity_over_relaxation_time_1e18_per_ohm_m_s": {"300 K": 0.00075, "600 K": 0.081, "900 K": 0.47}, "undoped_conductivity_over_relaxation_time_by_axis_1e18_per_ohm_m_s": {"a": {"300 K": 0.00078, "600 K": 0.084, "900 K": 0.49}, "b": {"300 K": 0.00066, "600 K": 0.073, "900 K": 0.43}, "c": {"300 K": 0.00081, "600 K": 0.086, "900 K": 0.5}}, "undoped_carriers_of_each_sign_per_cm3": {"300 K": 1700000000000000.0, "600 K": 2.3e+17, "900 K": 1.7e+18}, "fermi_level_below_the_valence_band_top_eV": {"300 K": [-0.06, 0.0, 0.09, 0.3], "600 K": [-0.2, -0.08, 0.05, 0.28], "900 K": [-0.31, -0.19, -0.01, 0.25]}, "conductivity_mass_in_electron_masses": {"300 K": [0.66, 0.68, 0.74, 1.0], "600 K": [0.77, 0.77, 0.81, 1.1], "900 K": [0.9, 0.91, 0.94, 1.2]}, "seebeck_mass_in_electron_masses": {"300 K": [0.81, 0.86, 1.0, 1.4], "600 K": [1.0, 1.0, 1.1, 1.5], "900 K": [1.2, 1.2, 1.2, 1.5]}, "highest_power_factor_over_relaxation_time_1e10_W_per_m_K2_s": {"300 K": 5.9, "600 K": 18, "900 K": 33}, "doping_at_that_power_factor_per_cm3": {"300 K": 1e+20, "600 K": 1e+21, "900 K": 8e+20}, "seebeck_coefficient_at_that_power_factor_microvolt_per_K": {"300 K": 120, "600 K": 84, "900 K": 131}, "with_a_coefficient_of_at_least_100_microvolt_per_K": {"highest_power_factor_over_relaxation_time_1e10_W_per_m_K2_s": {"600 K": 18}, "doping_at_that_power_factor_per_cm3": {"600 K": 6e+20}, "seebeck_coefficient_at_that_power_factor_microvolt_per_K": {"600 K": 100}}, "gap_of_these_bands_eV": 0.37}, "structure": {"cell": {"a": 6.239, "b": 6.37, "c": 12.242}, "sites": [["Ag", "4c", 0, 0.25, 0.1101], ["In", "4c", 0, 0.25, 0.6203], ["Te", "4a", 0.7618, 0, 0.25], ["Se", "4b", 0.25, 0.9871, 0]], "relaxed_in": "r²SCAN+rVV10", "starting_structure": "a calculated one from the Materials Project"}, "ground_state": {"method": "r²SCAN+rVV10", "program": "dft", "energy_above_hull_meV_per_atom": 11, "magnetic_order": "none"}, "notes_on_the_results": {"notes": ["The undoped crystal's own electrons and holes change the coefficient by 10 μV/K or more up to 10¹⁸ per cm³ at 600 K and up to 10¹⁹ at 900 K, and the second set's often at heavier doping and lower temperature too. Those values, of which some even have their sign reversed, hang on the gap, and on giving electrons and holes the same relaxation time. r²SCAN usually makes a gap too narrow. HSE06 gives these bands a gap of 0.81 eV.", "The bands have a gap of 0.37 eV, against a gap of 0.49 eV without spin–orbit coupling.", "Within 0.3 eV of their top, the valence bands have maxima at Γ (one valley) and at Γ (one valley, 0.05 eV lower).", "The highest power factor is sought among the dopings of 10¹⁷ to 10²¹ per cm³ that give the coefficient the carriers' own sign, and leave the Fermi level within 0.5 eV of the gap. At 600 K it is still rising at one of those limits. At 600 K its coefficient is under 100 μV/K in size, so the carriers' own conduction of heat would leave a poor thermoelectric."]}, "run_times": {"this_property": ["r²SCAN single point, 2 runs (8 atoms): 9 s (36 k-points) and 19 s (147 k-points) on 4 vCPUs (AMD EPYC).", "r²SCAN single point with band energies, 2 runs (8 atoms, 96 k-points): 11 s (bands at 4 k-points) and 33 s (bands at 95 k-points) on 4 vCPUs (AMD EPYC).", "r²SCAN+SOC single point with band energies, 4 runs (8 atoms, 75 k-points): from 28 s (bands at 32 k-points) to 48 s (bands at 71 k-points) on 16 vCPUs (AMD EPYC), summing to 2.5 min.", "BoltzTraP2, band interpolation and Boltzmann transport (8 atoms, 8 bands, 183 irreducible k-points): 8 s on 4 vCPUs (AMD EPYC).", "BoltzTraP2, band interpolation and search for valleys (8 atoms, 8 bands, 183 irreducible k-points): 9 s on 4 vCPUs (AMD EPYC).", "Together these used 46 vCPU-minutes."]}}